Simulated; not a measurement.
{"formula": "Ba6InGa", "space_group": "I4/mmm", "property": "orbital make-up of the electronic states", "method": {"name": "r²SCAN, with Löwdin's projections of the states", "program": "our DFT code", "known_error": "In our tests on 61 crystals, our DFT code and VASP agreed within 0.05 eV on a centre and 1 point on a share nine times in ten, but another choice of orbitals often changes a share by 10 to 60% of itself, and typically moves a centre by 0.1 eV, or by 0.3 for an early metal's d and 0.7 for a metal's p."}, "notes": ["Our DFT code projects the states on free atoms' orbitals, made orthogonal by Löwdin's method, and our own script averages over energy, so counts and shares are approximate."], "caution": "The crystal's structure or ground state is in some doubt; see the notes after the results.", "values": {"filled_shells": null, "shares_at_the_fermi_level_percent": null}, "structure": {"cell": {"a": 5.976, "c": 23.086}, "sites": [["Ba", "4e", 0, 0, 0.2492], ["Ba", "8g", 0, 0.5, 0.0855], ["In", "2a", 0, 0, 0], ["Ga", "2b", 0, 0, 0.5]], "relaxed_in": "r²SCAN", "starting_structure": "a calculated one from the Alexandria database"}, "ground_state": {"method": "r²SCAN", "program": "our DFT code", "energy_above_hull_meV_per_atom": 38, "magnetic_order": "antiferromagnetic"}, "notes_on_the_results": {"notes": ["A run for this analysis departs from the ground state's: the energy differs by over 25 meV per atom and a moment differs by 0.27 μB. So one of the two isn't converged, or they are in different states. For that reason its figures, which follow, don't count as the crystal's values. Filled states per atom, of the shells that this analysis covers, with their centre, and in brackets their mean energies around the 10% and the 90% mark: Ba 5p, 6.0 electrons at −14.55 eV (−15.00 to −14.17); In 5s, 1.8 electrons at −5.07 eV (−5.58 to −3.28); In 5p, 3.0 electrons at −1.02 eV (−4.49 to −0.28); Ga 4s, 1.8 electrons at −5.57 eV (−5.97 to −3.61); Ga 4p, 2.8 electrons at −0.96 eV (−3.74 to −0.24). Energies are from the Fermi level, and states are counted down to −17 eV. A shell may have gaps between its marks, and a little weight in a distant band can pull either one far out.", "A run for this analysis departs from the ground state's: the energy differs by over 25 meV per atom and a moment differs by 0.27 μB. So one of the two isn't converged, or they are in different states. For that reason its figures, which follow, don't count as the crystal's values. States at the Fermi level, per eV and per atom of each element: Ba 5d 0.482, In 5s 0.021, In 5p 0.275, Ga 4s 0.020 and Ga 4p 0.319. So the states there are 72% Ba 5d, 1% In 5s, 7% In 5p, 1% Ga 4s, 8% Ga 4p and 12% in other orbitals. The d shell of Ba is wide enough to take in part of its neighbours' states, so its share can be too high. All the states, of both spins, per eV and atom: 0.503 at the Fermi level. Below it they average 0.969 over 0.3 eV and 0.978 over 1.5 eV, and above it 1.307 and 1.478. Averaged over about 0.1 eV, the curve that gives those means has 1.180 at its own Fermi level, so the figures at the Fermi level depend much on how the states are smeared and sampled. Within 1.5 eV of the Fermi level, and averaged over about 0.1 eV, that density is highest (2.14) at +1.35 eV. It is lowest (0.66) at the lower end of that range.", "The remaining notes are on the crystal's structure and ground state.", "DFT often gives a metal weak moments that the real one lacks, so this one's may not be real."]}, "run_times": {"this_property": ["Our DFT code, r²SCAN single point with density of states, 8 runs (16 atoms, 363-point k-mesh for the density of states, spin-polarised): from 4.6 min (108 k-points) to 9.4 min (243 k-points) on 16 vCPUs (AMD EPYC), summing to 51 min.", "Of these, the runs added for the analysis of the shells (methods run: r²SCAN) used 7.1 vCPU-hours.", "Of these, the runs added for the analysis of the Fermi level (methods run: r²SCAN) used 6.6 vCPU-hours.", "A calculation may also rest on runs that weren't added for it."]}}